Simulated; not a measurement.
{"material": "amorphous Al₂Ti₂O₇ on Si", "family": "amorphous insulators on silicon, germanium and other cubic channels", "design": {"channel": "Si", "host": "Ti", "guest": "Al", "share": 0.5, "nitrogen": 0}, "what": "one periodic stack of amorphous Al₂Ti₂O₇ and Si(001), with two interfaces", "formula": "Al22Ti22O93Si88", "method": "A stack is periodic, with two abrupt interfaces on Si(001), and has no native oxide, interlayer, hydrogen or fixed charge. The insulator has just enough extra anions to take the electrons of the faces' cut bonds. The insulator was melted and quenched between the faces by the learned potential PET-MAD, with every mass set to 25 u, under restraints that keep the channel whole, its back bonds free of anions, the anions apart and the film unpolarised. Then r²SCAN relaxed it for up to about eight steps at one k-point, with the channel's inner planes held, and lined up the two sides by the potentials at their atoms. The insulator's edges are medians over 6 cells of the glass alone, which PET-MAD quenched and r²SCAN relaxed. They are from PBE0 with 1/ε∞ of exact exchange, in one snapshot of PET-MAD's zero-point and 300 K vibrations. The channel's edges are HSE06's at r²SCAN's lattice, with the valence edge raised as spin–orbit coupling raises r²SCAN's. The code is our DFT code, but for the channel's lattice and spin–orbit shift and the glass's ε∞, which are VASP's.", "check_against_measurements": {"summary": "This method failed its check, against internal photoemission from one group on 12 channels and photoemission from seven groups on silicon. Between channels, a change in the insulator's conduction edge over the channel's valence edge was 0.68 eV off (root mean square), where 0.5 was allowed and predicting no change gives 0.70. A change of insulator was 0.69 eV off for electrons, against 0.64, and 0.87 for holes, against 0.92. Without silica, both were about twice as far off as predicting no change. Against internal photoemission, the conduction edges of insulators other than silica lay 0.5 eV too low on silicon, on average, and 0.5 eV too high on germanium. Barriers for holes were 0.7 eV too high on average, and Al₂O₃'s and HfO₂'s on silicon 0.9 to 2.3 eV too high. Nine of the alloy channels weren't compared, SiGe among them. The channel's gap, which the barrier for electrons subtracts, is unchecked, as are the density, the permittivity and the bonds.", "properties": {}}, "caveats": ["The potential feels no long-range field, and it sets where the ions near the interface end up, and so the interface's dipole. Melting eight pairs again in r²SCAN moved their mean barriers by up to 0.7 eV, and the standard errors leave that out.", "A stack has a gap if r²SCAN gives it over 0.3 eV at its one k-point. The others are averaged in, and the mean is unsound if they are the majority.", "By our own rule, a cell is partly crystallised if its cations' strongest Bragg peak is over half a perfect crystal's. Glassy ones have 0.15 to 0.4 of it, and some lie between.", "The hybrid's gaps of these glasses can miss those of real films by about 2 eV either way. Silica's is 9.9 eV against a measured 8.9 (Afanas'ev and Stesmans, 2000)."], "against_photoemission": "This very pair wasn't compared. In the check's Al₂O₃ on Si, the insulator's conduction edge over the channel's valence edge is 1.37 eV below the median of 4 series of measurements (whose values span 0.6 eV), and the barrier for holes is 1.87 eV above the median of 6 series of measurements (whose values span 1.0 eV). In the check's Al₂Hf₂O₇ on Si, the insulator's conduction edge over the channel's valence edge is 0.76 eV below one group's measured value, and the barrier for holes is 1.77 eV above one group's measured value. In the check's AlLaO₃ on Si, the insulator's conduction edge over the channel's valence edge is within 0.1 eV of one group's measured value, and the barrier for holes is 0.36 eV above what follows from that group's gap of the insulator. In the check's TiO₂ on Si, the barrier for holes is 1.13 eV above one group's measured value. This design may miss by another amount.", "this_stack": {"electron_barrier_ev": null, "hole_barrier_ev": null, "r2scan_gap_at_one_k_point_ev": 0.275}, "mean_of_all_stacks": {"electron_barrier_ev": null, "hole_barrier_ev": null, "percent_with_a_gap": 10.0}, "partly_crystallised": false, "strongest_bragg_peak_of_the_cations": 0.226, "mean_atom_of_the_channel_faces": {"bonds_to_insulator_anions": 2.062, "bonds_to_insulator_cations": 0.062, "bonds_along_the_face": 0.0, "share_with_under_four_bonds": 0.0}, "largest_force_left_ev_angstrom": 0.1, "quench_ps": 14.4, "structure_from_learned_potential": {"lattice_angstrom": [[10.88, 0.0, 0.0], [0.0, 10.88, 0.0], [0.0, 0.0, 30.102]], "sites_fractional": [["Si", 0.026, 0.0324, 0.4493], ["Si", 0.2443, 0.2257, 0.4533], ["Si", 0.9761, 0.469, 0.4538], ["Si", 0.274, 0.7607, 0.4506], ["Si", 0.4799, 0.9659, 0.4493], ["Si", 0.7664, 0.2611, 0.4592], ["Si", 0.5264, 0.5232, 0.447], ["Si", 0.7329, 0.7352, 0.4508], ["Si", 0.1288, 0.3703, 0.41], ["Si", 0.3781, 0.1179, 0.4064], ["Si", 0.126, 0.8734, 0.4089], ["Si", 0.3779, 0.6238, 0.404], ["Si", 0.6327, 0.3702, 0.4083], ["Si", 0.8762, 0.1333, 0.4075], ["Si", 0.6269, 0.8711, 0.404], ["Si", 0.8757, 0.6193, 0.4086], ["Si", 0.0019, 0.2536, 0.3616], ["Si", 0.2485, 0.9977, 0.3614], ["Si", 0.9998, 0.7485, 0.3635], ["Si", 0.2473, 0.4981, 0.3625], ["Si", 0.5021, 0.249, 0.363], ["Si", 0.7521, 0.0036, 0.3624], ["Si", 0.5008, 0.7495, 0.3593], ["Si", 0.7514, 0.4978, 0.3617], ["Si", 0.125, 0.125, 0.3162], ["Si", 0.375, 0.375, 0.3162], ["Si", 0.125, 0.625, 0.3162], ["Si", 0.375, 0.875, 0.3162], ["Si", 0.625, 0.125, 0.3162], ["Si", 0.875, 0.375, 0.3162], ["Si", 0.625, 0.625, 0.3162], ["Si", 0.875, 0.875, 0.3162], ["Si", 0.0, 0.0, 0.2711], ["Si", 0.25, 0.25, 0.2711], ["Si", 0.0, 0.5, 0.2711], ["Si", 0.25, 0.75, 0.2711], ["Si", 0.5, 0.0, 0.2711], ["Si", 0.75, 0.25, 0.2711], ["Si", 0.5, 0.5, 0.2711], ["Si", 0.75, 0.75, 0.2711], ["Si", 0.125, 0.375, 0.2259], ["Si", 0.375, 0.125, 0.2259], ["Si", 0.125, 0.875, 0.2259], ["Si", 0.375, 0.625, 0.2259], ["Si", 0.625, 0.375, 0.2259], ["Si", 0.875, 0.125, 0.2259], ["Si", 0.625, 0.875, 0.2259], ["Si", 0.875, 0.625, 0.2259], ["Si", 0.0, 0.25, 0.1807], ["Si", 0.25, 0.0, 0.1807], ["Si", 0.0, 0.75, 0.1807], ["Si", 0.25, 0.5, 0.1807], ["Si", 0.5, 0.25, 0.1807], ["Si", 0.75, 0.0, 0.1807], ["Si", 0.5, 0.75, 0.1807], ["Si", 0.75, 0.5, 0.1807], ["Si", 0.125, 0.125, 0.1355], ["Si", 0.375, 0.375, 0.1355], ["Si", 0.125, 0.625, 0.1355], ["Si", 0.375, 0.875, 0.1355], ["Si", 0.625, 0.125, 0.1355], ["Si", 0.875, 0.375, 0.1355], ["Si", 0.625, 0.625, 0.1355], ["Si", 0.875, 0.875, 0.1355], ["Si", 0.0001, 0.0015, 0.0878], ["Si", 0.2544, 0.2466, 0.0918], ["Si", 0.9936, 0.5034, 0.0911], ["Si", 0.2498, 0.7553, 0.0881], ["Si", 0.5038, 0.9986, 0.0876], ["Si", 0.753, 0.2478, 0.0885], ["Si", 0.496, 0.5053, 0.0906], ["Si", 0.7457, 0.7553, 0.0894], ["Si", 0.1183, 0.3665, 0.0512], ["Si", 0.382, 0.1304, 0.0444], ["Si", 0.1278, 0.8809, 0.0407], ["Si", 0.3775, 0.6327, 0.042], ["Si", 0.625, 0.3803, 0.0484], ["Si", 0.879, 0.1268, 0.0393], ["Si", 0.6336, 0.8815, 0.0383], ["Si", 0.8723, 0.6333, 0.0451], ["Si", 0.029, 0.238, 0.9964], ["Si", 0.2377, 0.0326, 0.9981], ["Si", 0.9937, 0.7561, 0.9973], ["Si", 0.2124, 0.5191, 0.0122], ["Si", 0.51, 0.259, 0.0001], ["Si", 0.7876, 0.9789, 0.9901], ["Si", 0.5275, 0.7331, 0.9946], ["Si", 0.7309, 0.5192, 0.0029], ["Ti", 0.2408, 0.87, 0.748], ["Ti", 0.8273, 0.6202, 0.7367], ["Al", 0.9355, 0.3273, 0.8981], ["O", 0.1403, 0.5847, 0.8848], ["Ti", 0.8945, 0.8907, 0.5328], ["O", 0.5545, 0.0147, 0.4919], ["O", 0.1895, 0.7302, 0.7939], ["O", 0.547, 0.3943, 0.5707], ["O", 0.4617, 0.2793, 0.7351], ["O", 0.2543, 0.3073, 0.8899], ["O", 0.5799, 0.1782, 0.8795], ["O", 0.952, 0.0002, 0.4948], ["Ti", 0.4471, 0.1018, 0.743], ["Al", 0.7321, 0.0848, 0.7604], ["Al", 0.5755, 0.5353, 0.5394], ["Al", 0.3864, 0.68, 0.9126], ["Ti", 0.3529, 0.7215, 0.8195], ["O", 0.747, 0.9608, 0.5632], ["O", 0.6502, 0.1728, 0.5971], ["O", 0.0175, 0.2331, 0.8557], ["Ti", 0.3753, 0.3982, 0.7715], ["O", 0.2364, 0.7316, 0.7089], ["Ti", 0.6637, 0.3029, 0.8423], ["O", 0.2799, 0.704, 0.953], ["Ti", 0.3059, 0.951, 0.8947], ["O", 0.4817, 0.9425, 0.882], ["O", 0.9863, 0.3466, 0.7205], ["O", 0.9529, 0.7656, 0.8551], ["Al", 0.2819, 0.1544, 0.6394], ["O", 0.43, 0.1136, 0.6649], ["O", 0.108, 0.933, 0.9052], ["O", 0.5035, 0.6841, 0.8566], ["O", 0.904, 0.4868, 0.8821], ["O", 0.8682, 0.3717, 0.476], ["Al", 0.6859, 0.1578, 0.9241], ["Ti", 0.1209, 0.3942, 0.6922], ["O", 0.7137, 0.196, 0.5036], ["O", 0.1341, 0.1275, 0.4648], ["O", 0.7925, 0.8014, 0.4936], ["O", 0.8237, 0.7659, 0.6189], ["O", 0.491, 0.4664, 0.4947], ["O", 0.7229, 0.7431, 0.7074], ["O", 0.0508, 0.5218, 0.8022], ["Ti", 0.1948, 0.2219, 0.8472], ["O", 0.2905, 0.4717, 0.5612], ["O", 0.0099, 0.7263, 0.9415], ["O", 0.0986, 0.6177, 0.0017], ["O", 0.4879, 0.7938, 0.6958], ["O", 0.3766, 0.5475, 0.8067], ["Ti", 0.614, 0.3715, 0.7165], ["O", 0.5252, 0.3736, 0.8133], ["O", 0.7526, 0.0161, 0.9384], ["O", 0.73, 0.7074, 0.8965], ["O", 0.601, 0.0117, 0.7338], ["Al", 0.5012, 0.5136, 0.8502], ["Ti", 0.4762, 0.6324, 0.6835], ["O", 0.7633, 0.4592, 0.7408], ["O", 0.4704, 0.0909, 0.8001], ["O", 0.6648, 0.889, 0.84], ["O", 0.2166, 0.6936, 0.5855], ["O", 0.0613, 0.7817, 0.6432], ["O", 0.31, 0.9914, 0.953], ["O", 0.269, 0.2942, 0.7968], ["O", 0.0215, 0.7796, 0.5307], ["O", 0.9534, 0.958, 0.5909], ["Ti", 0.818, 0.8463, 0.8193], ["O", 0.9253, 0.9812, 0.675], ["O", 0.4891, 0.6539, 0.5591], ["O", 0.2198, 0.6819, 0.4918], ["O", 0.8161, 0.9314, 0.7628], ["O", 0.8041, 0.6921, 0.7911], ["Ti", 0.1109, 0.6491, 0.5375], ["Ti", 0.8734, 0.4769, 0.547], ["O", 0.019, 0.5188, 0.503], ["O", 0.9891, 0.3036, 0.9509], ["O", 0.5105, 0.761, 0.9399], ["Al", 0.1451, 0.6288, 0.9417], ["O", 0.7983, 0.2386, 0.8905], ["Ti", 0.3783, 0.3382, 0.5498], ["O", 0.7366, 0.554, 0.5362], ["O", 0.2144, 0.4734, 0.9592], ["O", 0.8503, 0.579, 0.6684], ["O", 0.6331, 0.3595, 0.66], ["Al", 0.8544, 0.3109, 0.7531], ["O", 0.6513, 0.4617, 0.8717], ["O", 0.3911, 0.8378, 0.783], ["O", 0.3524, 0.6005, 0.6427], ["O", 0.6226, 0.6354, 0.4613], ["O", 0.9926, 0.6527, 0.7322], ["O", 0.3144, 0.272, 0.4971], ["O", 0.1348, 0.1361, 0.9836], ["Al", 0.7579, 0.5514, 0.9037], ["O", 0.3083, 0.017, 0.7326], ["O", 0.7066, 0.1168, 0.8172], ["Al", 0.6672, 0.3332, 0.6037], ["Ti", 0.1955, 0.6782, 0.6522], ["O", 0.9759, 0.5807, 0.5806], ["Al", 0.7308, 0.6754, 0.6527], ["O", 0.407, 0.5175, 0.8998], ["Al", 0.3292, 0.3994, 0.9285], ["O", 0.6268, 0.6227, 0.9919], ["O", 0.5922, 0.6095, 0.6434], ["Al", 0.8159, 0.9307, 0.6233], ["O", 0.901, 0.8834, 0.9757], ["Al", 0.6244, 0.8738, 0.7044], ["Al", 0.9552, 0.6541, 0.6328], ["O", 0.6711, 0.948, 0.6528], ["Ti", 0.5518, 0.0626, 0.6285], ["O", 0.5011, 0.508, 0.7259], ["Al", 0.3563, 0.6079, 0.5825], ["O", 0.3749, 0.8659, 0.4648], ["O", 0.2275, 0.4715, 0.7344], ["O", 0.3022, 0.785, 0.8738], ["O", 0.817, 0.3661, 0.5848], ["O", 0.7149, 0.232, 0.7333], ["Ti", 0.9637, 0.8822, 0.9052], ["O", 0.0867, 0.9278, 0.7492], ["O", 0.202, 0.2754, 0.6675], ["Ti", 0.1309, 0.6055, 0.7592], ["O", 0.1876, 0.0273, 0.6374], ["O", 0.2572, 0.0689, 0.856], ["O", 0.8158, 0.3141, 0.8119], ["Ti", 0.6369, 0.0687, 0.5406], ["Al", 0.0545, 0.9487, 0.6369], ["Al", 0.5969, 0.798, 0.8859], ["O", 0.7742, 0.4752, 0.9543], ["O", 0.6208, 0.1909, 0.9743], ["O", 0.5049, 0.0055, 0.5776], ["Al", 0.8769, 0.1491, 0.834], ["O", 0.8967, 0.9881, 0.8531], ["O", 0.905, 0.1366, 0.7655], ["O", 0.3402, 0.227, 0.5902], ["Ti", 0.0088, 0.5999, 0.8532], ["Al", 0.95, 0.9946, 0.7342], ["O", 0.4231, 0.3305, 0.966], ["O", 0.0971, 0.5459, 0.6567], ["Al", 0.5676, 0.0398, 0.8439]]}, "structure_after_r2scan": {"lattice_angstrom": [[10.88, 0.0, 0.0], [0.0, 10.88, 0.0], [0.0, 0.0, 30.102]], "sites_fractional": [["Si", 0.0258, 0.0349, 0.449], ["Si", 0.2411, 0.2267, 0.4528], ["Si", 0.9731, 0.4704, 0.4534], ["Si", 0.2704, 0.7637, 0.4506], ["Si", 0.4735, 0.9653, 0.4463], ["Si", 0.7641, 0.2647, 0.4585], ["Si", 0.5225, 0.5246, 0.448], ["Si", 0.73, 0.7312, 0.449], ["Si", 0.1265, 0.3714, 0.4104], ["Si", 0.3744, 0.1201, 0.4057], ["Si", 0.1226, 0.8743, 0.4092], ["Si", 0.3743, 0.6244, 0.4051], ["Si", 0.6282, 0.3721, 0.409], ["Si", 0.8743, 0.1339, 0.4078], ["Si", 0.6249, 0.8703, 0.4036], ["Si", 0.8735, 0.6175, 0.4078], ["Si", 0.001, 0.2533, 0.3615], ["Si", 0.2468, 0.997, 0.3611], ["Si", 0.9988, 0.7481, 0.3631], ["Si", 0.2466, 0.498, 0.3623], ["Si", 0.5012, 0.249, 0.3625], ["Si", 0.7512, 0.003, 0.3622], ["Si", 0.4988, 0.7475, 0.3593], ["Si", 0.7492, 0.4961, 0.3612], ["Si", 0.125, 0.125, 0.3162], ["Si", 0.375, 0.375, 0.3162], ["Si", 0.125, 0.625, 0.3162], ["Si", 0.375, 0.875, 0.3162], ["Si", 0.625, 0.125, 0.3162], ["Si", 0.875, 0.375, 0.3162], ["Si", 0.625, 0.625, 0.3162], ["Si", 0.875, 0.875, 0.3162], ["Si", 0.0, 0.0, 0.2711], ["Si", 0.25, 0.25, 0.2711], ["Si", 0.0, 0.5, 0.2711], ["Si", 0.25, 0.75, 0.2711], ["Si", 0.5, 0.0, 0.2711], ["Si", 0.75, 0.25, 0.2711], ["Si", 0.5, 0.5, 0.2711], ["Si", 0.75, 0.75, 0.2711], ["Si", 0.125, 0.375, 0.2259], ["Si", 0.375, 0.125, 0.2259], ["Si", 0.125, 0.875, 0.2259], ["Si", 0.375, 0.625, 0.2259], ["Si", 0.625, 0.375, 0.2259], ["Si", 0.875, 0.125, 0.2259], ["Si", 0.625, 0.875, 0.2259], ["Si", 0.875, 0.625, 0.2259], ["Si", 0.0, 0.25, 0.1807], ["Si", 0.25, 0.0, 0.1807], ["Si", 0.0, 0.75, 0.1807], ["Si", 0.25, 0.5, 0.1807], ["Si", 0.5, 0.25, 0.1807], ["Si", 0.75, 0.0, 0.1807], ["Si", 0.5, 0.75, 0.1807], ["Si", 0.75, 0.5, 0.1807], ["Si", 0.125, 0.125, 0.1355], ["Si", 0.375, 0.375, 0.1355], ["Si", 0.125, 0.625, 0.1355], ["Si", 0.375, 0.875, 0.1355], ["Si", 0.625, 0.125, 0.1355], ["Si", 0.875, 0.375, 0.1355], ["Si", 0.625, 0.625, 0.1355], ["Si", 0.875, 0.875, 0.1355], ["Si", 0.0004, 0.0007, 0.0883], ["Si", 0.2549, 0.246, 0.0923], ["Si", 0.994, 0.5028, 0.0916], ["Si", 0.2502, 0.7542, 0.0888], ["Si", 0.5039, 0.9978, 0.0883], ["Si", 0.7528, 0.2469, 0.0895], ["Si", 0.4959, 0.505, 0.0912], ["Si", 0.7456, 0.7539, 0.09], ["Si", 0.1177, 0.3648, 0.052], ["Si", 0.3815, 0.1283, 0.0453], ["Si", 0.1273, 0.8783, 0.0415], ["Si", 0.3766, 0.6307, 0.0427], ["Si", 0.6238, 0.3778, 0.0498], ["Si", 0.8771, 0.1258, 0.0403], ["Si", 0.6317, 0.8789, 0.0389], ["Si", 0.8708, 0.6306, 0.046], ["Si", 0.0285, 0.2346, 0.9987], ["Si", 0.2367, 0.0301, 0.0003], ["Si", 0.9921, 0.7539, 0.9993], ["Si", 0.2114, 0.5184, 0.0139], ["Si", 0.5086, 0.2574, 0.0021], ["Si", 0.786, 0.976, 0.9929], ["Si", 0.5278, 0.7284, 0.9963], ["Si", 0.7293, 0.5154, 0.0052], ["Ti", 0.2399, 0.8684, 0.7507], ["Ti", 0.8245, 0.6218, 0.7382], ["Al", 0.9326, 0.3238, 0.9008], ["O", 0.1323, 0.5816, 0.8861], ["Ti", 0.8895, 0.8901, 0.5296], ["O", 0.5479, 0.0213, 0.4884], ["O", 0.1915, 0.7172, 0.7946], ["O", 0.5423, 0.3923, 0.5717], ["O", 0.4633, 0.2712, 0.7372], ["O", 0.2518, 0.3047, 0.8921], ["O", 0.5789, 0.1714, 0.8813], ["O", 0.9513, 0.0045, 0.4952], ["Ti", 0.4493, 0.0948, 0.7436], ["Al", 0.7354, 0.0822, 0.7612], ["Al", 0.5698, 0.5353, 0.5407], ["Al", 0.383, 0.6781, 0.9137], ["Ti", 0.352, 0.7157, 0.8206], ["O", 0.7275, 0.9493, 0.5554], ["O", 0.6465, 0.1676, 0.5965], ["O", 0.0152, 0.2324, 0.8581], ["Ti", 0.3752, 0.3925, 0.7729], ["O", 0.2258, 0.7399, 0.7088], ["Ti", 0.6609, 0.2979, 0.8444], ["O", 0.2732, 0.7089, 0.9523], ["Ti", 0.3044, 0.9475, 0.897], ["O", 0.4795, 0.9378, 0.8836], ["O", 0.9856, 0.3543, 0.7247], ["O", 0.9494, 0.7651, 0.8576], ["Al", 0.2688, 0.151, 0.6373], ["O", 0.4183, 0.11, 0.6625], ["O", 0.1064, 0.9294, 0.9087], ["O", 0.5029, 0.6794, 0.858], ["O", 0.8985, 0.4822, 0.8847], ["O", 0.8654, 0.3743, 0.4773], ["Al", 0.6844, 0.1523, 0.9263], ["Ti", 0.1182, 0.3938, 0.693], ["O", 0.7093, 0.2009, 0.5035], ["O", 0.1334, 0.1279, 0.4665], ["O", 0.7971, 0.7971, 0.491], ["O", 0.8022, 0.749, 0.6155], ["O", 0.4846, 0.4688, 0.4961], ["O", 0.7215, 0.7448, 0.7075], ["O", 0.0395, 0.5184, 0.8045], ["Ti", 0.1922, 0.2195, 0.8495], ["O", 0.284, 0.4736, 0.5616], ["O", 0.0051, 0.7235, 0.9433], ["O", 0.0976, 0.6167, 0.0028], ["O", 0.4836, 0.7853, 0.6985], ["O", 0.3773, 0.5405, 0.8085], ["Ti", 0.6143, 0.3674, 0.7169], ["O", 0.5221, 0.3676, 0.8158], ["O", 0.7517, 0.011, 0.9406], ["O", 0.7275, 0.7003, 0.8991], ["O", 0.6061, 0.0083, 0.7328], ["Al", 0.4987, 0.5088, 0.8522], ["Ti", 0.4656, 0.6249, 0.6858], ["O", 0.7575, 0.4598, 0.7425], ["O", 0.47, 0.0799, 0.8006], ["O", 0.6651, 0.8863, 0.8432], ["O", 0.209, 0.6934, 0.5872], ["O", 0.044, 0.7802, 0.6431], ["O", 0.3101, 0.9911, 0.9545], ["O", 0.2682, 0.2903, 0.7992], ["O", 0.0178, 0.7836, 0.5343], ["O", 0.9241, 0.9551, 0.5951], ["Ti", 0.8191, 0.8467, 0.8219], ["O", 0.9482, 0.9926, 0.6869], ["O", 0.4856, 0.6514, 0.5635], ["O", 0.2161, 0.6887, 0.4934], ["O", 0.8236, 0.9341, 0.7677], ["O", 0.8023, 0.692, 0.7926], ["Ti", 0.1062, 0.6501, 0.5374], ["Ti", 0.8678, 0.4727, 0.5459], ["O", 0.0157, 0.5239, 0.5023], ["O", 0.9881, 0.2996, 0.9529], ["O", 0.5076, 0.7576, 0.9415], ["Al", 0.1412, 0.6273, 0.943], ["O", 0.7967, 0.2332, 0.8924], ["Ti", 0.3723, 0.3405, 0.5493], ["O", 0.7316, 0.5522, 0.5375], ["O", 0.2138, 0.4748, 0.9604], ["O", 0.848, 0.5774, 0.6702], ["O", 0.6323, 0.3491, 0.6606], ["Al", 0.8532, 0.3133, 0.7561], ["O", 0.6454, 0.4556, 0.875], ["O", 0.3882, 0.8347, 0.7847], ["O", 0.3423, 0.6017, 0.6447], ["O", 0.6191, 0.6359, 0.4637], ["O", 0.9888, 0.6552, 0.7348], ["O", 0.3107, 0.2745, 0.4969], ["O", 0.1338, 0.1327, 0.9853], ["Al", 0.7524, 0.5443, 0.9071], ["O", 0.3108, 0.0115, 0.7319], ["O", 0.7041, 0.1146, 0.8181], ["Al", 0.6632, 0.3279, 0.6032], ["Ti", 0.1833, 0.6833, 0.6528], ["O", 0.9716, 0.5748, 0.5804], ["Al", 0.7222, 0.6649, 0.6549], ["O", 0.4025, 0.5155, 0.9012], ["Al", 0.3272, 0.3974, 0.9306], ["O", 0.6239, 0.6157, 0.9916], ["O", 0.5851, 0.594, 0.6485], ["Al", 0.7767, 0.9083, 0.6107], ["O", 0.9009, 0.8814, 0.9781], ["Al", 0.6184, 0.8708, 0.7022], ["Al", 0.9442, 0.6509, 0.631], ["O", 0.6539, 0.9386, 0.6483], ["Ti", 0.5379, 0.0625, 0.6252], ["O", 0.4934, 0.4975, 0.7277], ["Al", 0.3486, 0.6078, 0.5844], ["O", 0.3717, 0.8676, 0.4658], ["O", 0.2252, 0.4678, 0.736], ["O", 0.3001, 0.7811, 0.8738], ["O", 0.8123, 0.3637, 0.5848], ["O", 0.7183, 0.2306, 0.7351], ["Ti", 0.9611, 0.8817, 0.9086], ["O", 0.0958, 0.9344, 0.7654], ["O", 0.1956, 0.2712, 0.669], ["Ti", 0.1232, 0.5965, 0.7616], ["O", 0.1721, 0.0264, 0.6331], ["O", 0.2553, 0.0675, 0.8589], ["O", 0.8102, 0.3164, 0.8147], ["Ti", 0.6263, 0.0738, 0.5365], ["Al", 0.0335, 0.9538, 0.6395], ["Al", 0.5962, 0.7924, 0.8881], ["O", 0.7733, 0.4667, 0.9571], ["O", 0.6175, 0.1873, 0.9757], ["O", 0.4907, 0.0128, 0.5735], ["Al", 0.8754, 0.1482, 0.8359], ["O", 0.8948, 0.9874, 0.8563], ["O", 0.9089, 0.1413, 0.772], ["O", 0.3312, 0.2306, 0.5901], ["Ti", 0.9991, 0.5977, 0.8559], ["Al", 0.9649, 0.0005, 0.7431], ["O", 0.4214, 0.3297, 0.9679], ["O", 0.0928, 0.5452, 0.6587], ["Al", 0.5671, 0.0341, 0.8454]]}, "definitions": "The barrier for holes is the channel's valence edge less the insulator's, and that for electrons is the insulator's conduction edge less the channel's. By our own rule, the glass's valence edge passes over one filled level for every 20 anions, which in oxides usually puts it 0.2 to 0.7 eV under the highest, and with nitrogen can put it further. Its conduction edge passes over up to as many empty levels that are spread over fewer than ten atoms.", "notes_on_the_results": {"why_null": "Most of this design's stacks have no gap, so charge can cross their interfaces and pin the line-up. The mean barriers are left null, as are those of each stack with no gap."}, "run_times": ["r²SCAN and HSE06 on the channel's crystal in our DFT code (8 atoms): 26 s on 16 vCPUs (Intel Xeon).", "melt, quench and vibrations of the glass with PET-MAD, 6 runs (110 atoms): 818 to 1,363 s each on 4 vCPUs (Intel Xeon).", "r²SCAN relaxation of the glass in our DFT code, 6 runs (110 atoms): 114 to 442 s each on 16 vCPUs (AMD EPYC, Intel Xeon).", "levels of the glass in our DFT code, once with HSE06 and twice with dielectric-dependent PBE0, 6 runs (110 atoms): 258 to 387 s each on 16 vCPUs (AMD EPYC, Intel Xeon).", "melt and quench of the insulator on the channel with PET-MAD, 10 runs (225 atoms): 564 to 2,998 s each on 16 vCPUs (AMD EPYC, Intel Xeon).", "r²SCAN relaxation of the stack in our DFT code, 10 runs (225 atoms): 128 to 226 s each on 16 vCPUs (AMD EPYC, Intel Xeon)."]}